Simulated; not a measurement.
{"material": "amorphous Zr₀.₆Ti₀.₄O₂ on monolayer MoS₂", "family": "amorphous insulators on monolayer channels", "design": {"channel": "MoS2", "host": "Zr", "guest": "Ti", "share": 0.4, "nitrogen": 0}, "what": "one periodic stack of amorphous Zr₀.₆Ti₀.₄O₂ and monolayer MoS₂, with two interfaces", "formula": "Mo12Ti15Zr22H8O78S24", "method": "A stack is periodic, with one perfect trigonal prismatic sheet of 12 formula units between the two faces of a film of the insulator. The film was melted and quenched alone by the learned potential PET-MAD, with every mass set to 25 u, and four hydrogens on each face, which extra anions balance (two H₂O in an oxide). Restraints kept it within 21 Å, the anions apart, and each hydrogen on an anion near its face. That potential, with D3's dispersion, laid the sheet on the film and set the stack's height. Then r²SCAN+rVV10 relaxed its atoms for up to about eight steps at Γ, and r²SCAN at one other k-point lined up the sheet and the film's middle by the potentials at their atoms. The insulator's edges are medians over 6 cells of the glass alone, which PET-MAD quenched and r²SCAN relaxed. They are from PBE0 with 1/ε∞ of exact exchange, in one snapshot of PET-MAD's zero-point and 300 K vibrations. The sheet is cut from the 2H crystal, as r²SCAN+rVV10 relaxes that. Its edges are the free sheet's in HSE06, each moved as spin–orbit coupling moves r²SCAN's. The code is our DFT code, but for the crystal, the spin–orbit shifts and the glass's ε∞, which are VASP's.", "check_against_measurements": {"summary": "This method failed its check, against 20 barriers for holes by photoemission on MoS₂ and WS₂ of one or more layers. A change of insulator was 1.31 eV off (root mean square), where 0.5 was allowed and predicting no change gives 1.28. The values were 1.0 eV off, and the worst, one each of TiO₂ and ZnO, 2.5 eV. Three changes of channel on silica were 0.95 eV off, against 0.57. Six conduction edges by internal photoemission were from 0.4 eV too low to 1.4 eV too high. These figures are from before hydrogen was tethered to the anions in the melt. The channel's gap, which the barrier for electrons subtracts, is unchecked, as are the density, the permittivity and the bonds.", "properties": {}}, "caveats": ["The barriers rest on the dipoles of the film's faces, which the potential and the assumed amount of hydrogen set, and the standard errors leave that out. The potential feels no long-range field, and nothing keeps a film unpolarised. So a stack's barriers are for the film's middle, between faces whose own can differ by 2 eV. An insulator that is grown on a sheet may meet it quite differently, and its screening of the sheet's gap isn't included.", "A stack has a gap if r²SCAN gives it over 0.3 eV at its one k-point. The others are averaged in, and the mean is unsound if they are the majority.", "By our own rule, a cell is partly crystallised if its cations' strongest Bragg peak is over half a perfect crystal's. Glassy ones have 0.15 to 0.4 of it, and some lie between.", "The hybrid's gaps of these glasses can miss those of real films by about 2 eV either way. Silica's is 9.9 eV against a measured 8.9 (Afanas'ev and Stesmans, 2000).", "The quick quench leaves defects in some films, such as molecules of water, or silicon with under four anions."], "against_photoemission": "This very pair wasn't compared. In the check's ZrO₂ on monolayer MoS₂, the barrier for holes is 1.51 eV below one group's measured value. In the check's ZrO₂ on multilayer MoS₂, the barrier for holes is 0.23 eV above one group's measured value. Those two groups' measurements conflict by about 1.7 eV, once the calculated change with thickness is allowed for. This design may miss by another amount.", "this_stack": {"electron_barrier_ev": 1.133, "hole_barrier_ev": 1.772, "r2scan_gap_at_one_k_point_ev": 2.143}, "mean_of_all_stacks": {"electron_barrier_ev": 1.187, "hole_barrier_ev": 1.716, "percent_with_a_gap": 100.0}, "partly_crystallised": false, "strongest_bragg_peak_of_the_cations": 0.19, "closest_pair_across_without_hydrogen": {"atoms": "S–O", "angstrom": 3.05}, "hydrogens_on_no_anion": 0, "oxygens_with_two_or_more_hydrogens": 0, "quench_ps": 14.7, "structure_from_learned_potential": {"lattice_angstrom": [[11.0, 0.0, 0.0], [-5.5, 9.526, 0.0], [0.0, 0.0, 26.934]], "sites_fractional": [["Mo", 0.1746, 0.6564, 0.0589], ["S", 0.8414, 0.3215, 0.0008], ["S", 0.842, 0.3246, 0.1164], ["Mo", 0.3403, 0.9892, 0.0594], ["S", 0.0096, 0.6583, 0.0007], ["S", 0.0074, 0.6566, 0.1161], ["Mo", 0.1745, 0.157, 0.059], ["S", 0.8422, 0.8246, 0.0011], ["S", 0.8412, 0.8228, 0.1164], ["Mo", 0.3407, 0.4894, 0.0587], ["S", 0.0081, 0.1566, 0.0013], ["S", 0.0083, 0.1574, 0.1167], ["Mo", 0.5081, 0.8232, 0.0592], ["S", 0.1745, 0.49, 0.0012], ["S", 0.1745, 0.4902, 0.1165], ["Mo", 0.5076, 0.3236, 0.0586], ["S", 0.1749, 0.9907, 0.0014], ["S", 0.1737, 0.9903, 0.1168], ["Mo", 0.6751, 0.6566, 0.0583], ["S", 0.3404, 0.3231, 0.0011], ["S", 0.3416, 0.3241, 0.1166], ["Mo", 0.8417, 0.9902, 0.0592], ["S", 0.5074, 0.6567, 0.001], ["S", 0.5078, 0.6554, 0.1163], ["Mo", 0.6757, 0.1566, 0.0593], ["S", 0.3414, 0.8235, 0.0015], ["S", 0.3407, 0.8227, 0.1169], ["Mo", 0.8423, 0.4896, 0.0577], ["S", 0.5083, 0.1556, 0.0023], ["S", 0.5082, 0.1576, 0.1166], ["Mo", 0.0082, 0.8238, 0.0588], ["S", 0.6743, 0.4896, 0.0002], ["S", 0.6768, 0.4898, 0.1149], ["Mo", 0.008, 0.3231, 0.0588], ["S", 0.675, 0.99, 0.0017], ["S", 0.6751, 0.9902, 0.1169], ["Ti", 0.9844, 0.9971, 0.4378], ["O", 0.4873, 0.0098, 0.5103], ["Zr", 0.5148, 0.6202, 0.5707], ["Ti", 0.9513, 0.5018, 0.5707], ["O", 0.5401, 0.3682, 0.6749], ["O", 0.3925, 0.422, 0.6036], ["Ti", 0.1792, 0.8822, 0.4432], ["O", 0.1768, 0.5358, 0.3869], ["O", 0.0968, 0.2195, 0.6871], ["O", 0.55, 0.1225, 0.6908], ["Zr", 0.5608, 0.0617, 0.4373], ["O", 0.252, 0.3111, 0.4007], ["Zr", 0.2743, 0.671, 0.6427], ["Zr", 0.4239, 0.4588, 0.3589], ["O", 0.4621, 0.6394, 0.392], ["Zr", 0.6508, 0.3807, 0.4101], ["O", 0.7277, 0.2004, 0.4821], ["O", 0.1506, 0.1929, 0.5971], ["Zr", 0.0806, 0.3223, 0.3764], ["O", 0.9482, 0.905, 0.4982], ["O", 0.5662, 0.8174, 0.5357], ["O", 0.8745, 0.2842, 0.6643], ["O", 0.4997, 0.1923, 0.6036], ["Zr", 0.9275, 0.7091, 0.3701], ["O", 0.634, 0.0206, 0.2788], ["Zr", 0.6885, 0.3105, 0.6465], ["O", 0.6894, 0.6762, 0.6207], ["O", 0.9066, 0.6451, 0.5473], ["O", 0.2585, 0.094, 0.6897], ["O", 0.483, 0.7079, 0.6427], ["O", 0.5059, 0.4391, 0.4254], ["Zr", 0.7472, 0.2139, 0.3112], ["Zr", 0.038, 0.0097, 0.6564], ["O", 0.0427, 0.7433, 0.7551], ["O", 0.6538, 0.1999, 0.3772], ["Zr", 0.6612, 0.798, 0.6832], ["O", 0.6075, 0.7915, 0.228], ["Ti", 0.6469, 0.7833, 0.4054], ["Ti", 0.6106, 0.471, 0.733], ["O", 0.851, 0.671, 0.3022], ["O", 0.9955, 0.9657, 0.7275], ["O", 0.7, 0.6932, 0.5233], ["O", 0.235, 0.1071, 0.8067], ["Ti", 0.9597, 0.6244, 0.7052], ["O", 0.593, 0.8873, 0.7315], ["O", 0.6766, 0.1067, 0.608], ["O", 0.9354, 0.2497, 0.3224], ["O", 0.7058, 0.861, 0.3465], ["O", 0.2089, 0.8878, 0.5114], ["O", 0.3546, 0.1933, 0.5297], ["O", 0.3129, 0.6033, 0.5651], ["O", 0.7642, 0.9225, 0.4536], ["O", 0.5025, 0.217, 0.4533], ["O", 0.9823, 0.1572, 0.4295], ["O", 0.5282, 0.8706, 0.4206], ["O", 0.7119, 0.46, 0.4826], ["O", 0.7827, 0.4723, 0.7232], ["Ti", 0.7615, 0.894, 0.5204], ["O", 0.343, 0.855, 0.6902], ["O", 0.3571, 0.8577, 0.5966], ["O", 0.3564, 0.9742, 0.7765], ["O", 0.9902, 0.7047, 0.453], ["O", 0.1912, 0.9762, 0.6074], ["O", 0.1278, 0.7346, 0.3802], ["O", 0.1765, 0.0644, 0.4593], ["O", 0.392, 0.4379, 0.7276], ["O", 0.4037, 0.4692, 0.5158], ["O", 0.6076, 0.1273, 0.7895], ["O", 0.9418, 0.8973, 0.5872], ["O", 0.8286, 0.99, 0.6503], ["Zr", 0.145, 0.0248, 0.5422], ["O", 0.8555, 0.529, 0.6332], ["O", 0.2392, 0.7068, 0.4613], ["Zr", 0.3419, 0.3039, 0.4702], ["Zr", 0.3696, 0.0146, 0.6416], ["Zr", 0.5669, 0.2192, 0.531], ["O", 0.9724, 0.7787, 0.6645], ["Ti", 0.8161, 0.6448, 0.4883], ["Ti", 0.8651, 0.7084, 0.6076], ["Zr", 0.6808, 0.5052, 0.2786], ["O", 0.2146, 0.453, 0.6489], ["O", 0.672, 0.6599, 0.7268], ["Ti", 0.8433, 0.1424, 0.6121], ["Ti", 0.045, 0.5585, 0.4336], ["O", 0.1113, 0.6292, 0.5959], ["Zr", 0.1591, 0.9616, 0.7557], ["O", 0.0331, 0.9175, 0.3887], ["O", 0.8603, 0.5049, 0.3902], ["O", 0.5446, 0.6001, 0.3006], ["O", 0.058, 0.362, 0.7606], ["O", 0.469, 0.1716, 0.886], ["Zr", 0.4403, 0.1682, 0.8159], ["Zr", 0.3556, 0.8012, 0.5273], ["O", 0.7457, 0.3486, 0.5704], ["Ti", 0.5697, 0.7794, 0.2946], ["Zr", 0.3312, 0.7458, 0.3853], ["Ti", 0.5002, 0.9831, 0.7367], ["Ti", 0.2163, 0.3771, 0.5672], ["Ti", 0.0534, 0.3662, 0.6928], ["O", 0.8534, 0.0782, 0.5427], ["O", 0.4092, 0.7714, 0.3148], ["Zr", 0.3121, 0.3162, 0.6665], ["O", 0.0912, 0.5657, 0.6927], ["O", 0.3488, 0.9503, 0.4108], ["O", 0.5425, 0.3612, 0.7877], ["O", 0.9988, 0.3372, 0.5723], ["O", 0.996, 0.4862, 0.5014], ["Zr", 0.9376, 0.2689, 0.4955], ["O", 0.7589, 0.6932, 0.4157], ["O", 0.9636, 0.3635, 0.4258], ["O", 0.1476, 0.2902, 0.5056], ["O", 0.7387, 0.3569, 0.2719], ["O", 0.5649, 0.3926, 0.3399], ["O", 0.6108, 0.5157, 0.213], ["O", 0.2386, 0.3855, 0.3151], ["H", 0.5909, 0.5896, 0.2052], ["H", 0.2288, 0.4215, 0.2839], ["H", 0.5498, 0.0001, 0.2611], ["H", 0.6436, 0.8752, 0.2081], ["H", 0.4913, 0.166, 0.9198], ["H", 0.3434, 0.4471, 0.7557], ["H", 0.7028, 0.2005, 0.7838], ["H", 0.0517, 0.2774, 0.7737]]}, "structure_after_r2scan": {"lattice_angstrom": [[11.0, 0.0, 0.0], [-5.5, 9.526, 0.0], [0.0, 0.0, 26.934]], "sites_fractional": [["Mo", 0.2122, 0.628, 0.0569], ["S", 0.879, 0.2943, 0.9989], ["S", 0.879, 0.2951, 0.115], ["Mo", 0.3783, 0.9609, 0.0571], ["S", 0.0457, 0.6284, 0.9989], ["S", 0.0452, 0.6276, 0.1148], ["Mo", 0.2125, 0.1282, 0.0571], ["S", 0.8791, 0.7948, 0.999], ["S", 0.8783, 0.7938, 0.115], ["Mo", 0.3785, 0.4611, 0.0568], ["S", 0.0456, 0.1278, 0.9991], ["S", 0.0456, 0.128, 0.115], ["Mo", 0.5451, 0.7949, 0.0566], ["S", 0.2118, 0.4611, 0.999], ["S", 0.2122, 0.4613, 0.1149], ["Mo", 0.5456, 0.2953, 0.057], ["S", 0.212, 0.9615, 0.999], ["S", 0.212, 0.9613, 0.1151], ["Mo", 0.7122, 0.6276, 0.0567], ["S", 0.3787, 0.2946, 0.999], ["S", 0.3792, 0.2953, 0.1151], ["Mo", 0.879, 0.9611, 0.0571], ["S", 0.5453, 0.6279, 0.9987], ["S", 0.5452, 0.6285, 0.114], ["Mo", 0.7127, 0.1283, 0.0571], ["S", 0.3783, 0.7948, 0.9988], ["S", 0.3787, 0.7945, 0.115], ["Mo", 0.8788, 0.4611, 0.0566], ["S", 0.5456, 0.1279, 0.9996], ["S", 0.5455, 0.1282, 0.115], ["Mo", 0.0454, 0.7947, 0.0571], ["S", 0.7119, 0.461, 0.9987], ["S", 0.713, 0.4614, 0.1146], ["Mo", 0.0454, 0.2945, 0.057], ["S", 0.7128, 0.9618, 0.999], ["S", 0.7119, 0.9612, 0.1149], ["Ti", 0.9767, 0.0101, 0.4369], ["O", 0.4752, 0.0057, 0.5085], ["Zr", 0.5116, 0.6312, 0.5734], ["Ti", 0.9393, 0.5117, 0.5694], ["O", 0.5227, 0.3726, 0.6777], ["O", 0.3912, 0.4337, 0.6064], ["Ti", 0.1845, 0.8875, 0.449], ["O", 0.1661, 0.5502, 0.389], ["O", 0.0764, 0.2255, 0.6878], ["O", 0.5411, 0.1262, 0.691], ["Zr", 0.5575, 0.0749, 0.4378], ["O", 0.2429, 0.3206, 0.4034], ["Zr", 0.2626, 0.6764, 0.6442], ["Zr", 0.417, 0.4692, 0.362], ["O", 0.4553, 0.6511, 0.3946], ["Zr", 0.6503, 0.3991, 0.4118], ["O", 0.722, 0.2057, 0.486], ["O", 0.1501, 0.2064, 0.6007], ["Zr", 0.072, 0.3343, 0.377], ["O", 0.9349, 0.9092, 0.4977], ["O", 0.5556, 0.8223, 0.5372], ["O", 0.8551, 0.2902, 0.6628], ["O", 0.4791, 0.1973, 0.6079], ["Zr", 0.9271, 0.7322, 0.3682], ["O", 0.6182, 0.0241, 0.2815], ["Zr", 0.6745, 0.3255, 0.6479], ["O", 0.6809, 0.6852, 0.6236], ["O", 0.9066, 0.6631, 0.5471], ["O", 0.2386, 0.0998, 0.6918], ["O", 0.4741, 0.718, 0.644], ["O", 0.4976, 0.4476, 0.4286], ["Zr", 0.7361, 0.219, 0.3125], ["Zr", 0.0208, 0.0201, 0.6568], ["O", 0.026, 0.7497, 0.7549], ["O", 0.6521, 0.2183, 0.3796], ["Zr", 0.6514, 0.8074, 0.6852], ["O", 0.5885, 0.7928, 0.2259], ["Ti", 0.642, 0.7961, 0.4026], ["Ti", 0.5937, 0.4762, 0.7355], ["O", 0.8417, 0.6777, 0.3021], ["O", 0.9717, 0.9691, 0.7272], ["O", 0.6917, 0.7008, 0.5261], ["O", 0.2146, 0.1123, 0.8089], ["Ti", 0.9451, 0.6315, 0.7044], ["O", 0.5808, 0.895, 0.7328], ["O", 0.6604, 0.126, 0.5974], ["O", 0.926, 0.2594, 0.3238], ["O", 0.695, 0.8633, 0.342], ["O", 0.2004, 0.8939, 0.5169], ["O", 0.341, 0.1891, 0.5307], ["O", 0.3054, 0.6075, 0.5666], ["O", 0.7536, 0.9309, 0.4533], ["O", 0.5065, 0.2349, 0.4585], ["O", 0.9738, 0.171, 0.4313], ["O", 0.5318, 0.8939, 0.4115], ["O", 0.7295, 0.4896, 0.4789], ["O", 0.7654, 0.4773, 0.7211], ["Ti", 0.7524, 0.9024, 0.5203], ["O", 0.3282, 0.858, 0.692], ["O", 0.3472, 0.8663, 0.599], ["O", 0.3367, 0.986, 0.7741], ["O", 0.9912, 0.7295, 0.451], ["O", 0.1749, 0.9811, 0.6089], ["O", 0.127, 0.7599, 0.3782], ["O", 0.1663, 0.0605, 0.4569], ["O", 0.3728, 0.4372, 0.7307], ["O", 0.3888, 0.4667, 0.5191], ["O", 0.5856, 0.1262, 0.793], ["O", 0.9288, 0.9084, 0.5876], ["O", 0.8104, 0.0011, 0.6486], ["Zr", 0.1324, 0.0325, 0.5439], ["O", 0.8502, 0.5421, 0.633], ["O", 0.2366, 0.7285, 0.4613], ["Zr", 0.3355, 0.3036, 0.4711], ["Zr", 0.3505, 0.0179, 0.6446], ["Zr", 0.5539, 0.2089, 0.5374], ["O", 0.9612, 0.7886, 0.6645], ["Ti", 0.8177, 0.6708, 0.4876], ["Ti", 0.8565, 0.7193, 0.6071], ["Zr", 0.6714, 0.5129, 0.2788], ["O", 0.2041, 0.4594, 0.6502], ["O", 0.6535, 0.6639, 0.7294], ["Ti", 0.8245, 0.153, 0.6089], ["Ti", 0.0309, 0.567, 0.4318], ["O", 0.1035, 0.6341, 0.5943], ["Zr", 0.1363, 0.9682, 0.7573], ["O", 0.9857, 0.9379, 0.3795], ["O", 0.862, 0.5258, 0.3895], ["O", 0.5291, 0.602, 0.3001], ["O", 0.0364, 0.3723, 0.76], ["O", 0.4445, 0.1664, 0.8882], ["Zr", 0.4198, 0.1711, 0.8174], ["Zr", 0.3426, 0.8029, 0.5305], ["O", 0.7219, 0.3713, 0.5711], ["Ti", 0.554, 0.7805, 0.2929], ["Zr", 0.3256, 0.7622, 0.3839], ["Ti", 0.4862, 0.9899, 0.7376], ["Ti", 0.2233, 0.3882, 0.5666], ["Ti", 0.0357, 0.3712, 0.692], ["O", 0.8465, 0.0843, 0.5426], ["O", 0.3921, 0.7698, 0.3137], ["Zr", 0.2982, 0.3221, 0.6677], ["O", 0.077, 0.5732, 0.6917], ["O", 0.3483, 0.966, 0.4113], ["O", 0.5299, 0.3663, 0.7905], ["O", 0.9662, 0.3389, 0.5715], ["O", 0.9942, 0.4992, 0.5002], ["Zr", 0.9296, 0.2781, 0.4948], ["O", 0.7492, 0.7005, 0.4148], ["O", 0.948, 0.3718, 0.4246], ["O", 0.1377, 0.281, 0.5094], ["O", 0.7245, 0.3612, 0.2744], ["O", 0.5596, 0.407, 0.3426], ["O", 0.6148, 0.5284, 0.2113], ["O", 0.2323, 0.4018, 0.3182], ["H", 0.5901, 0.5993, 0.2033], ["H", 0.2313, 0.4467, 0.2877], ["H", 0.537, 0.0067, 0.2623], ["H", 0.6325, 0.8764, 0.2058], ["H", 0.4897, 0.1496, 0.9157], ["H", 0.3268, 0.4487, 0.7592], ["H", 0.6832, 0.1973, 0.7906], ["H", 0.0321, 0.2905, 0.775]]}, "definitions": "The barrier for holes is the channel's valence edge less the insulator's, and that for electrons is the insulator's conduction edge less the channel's. By our own rule, the glass's valence edge passes over one filled level for every 20 anions, which in oxides usually puts it 0.2 to 0.7 eV under the highest, and with nitrogen can put it further. Its conduction edge passes over up to as many empty levels that are spread over fewer than ten atoms.", "run_times": ["r²SCAN and HSE06 on the channel in our DFT code, 2 runs (3 to 12 atoms): 8 to 30 s each on 16 vCPUs (AMD EPYC, Intel Xeon).", "melt, quench and vibrations of the glass with PET-MAD, 6 runs (105 atoms): 2,204 to 2,506 s each on 4 vCPUs (AMD EPYC).", "r²SCAN relaxation of the glass in our DFT code, 6 runs (105 atoms): 229 to 558 s each on 16 vCPUs (AMD EPYC).", "levels of the glass in our DFT code, once with HSE06 and twice with dielectric-dependent PBE0, 6 runs (105 atoms): 241 to 384 s each on 16 vCPUs (AMD EPYC).", "melt and quench of the film with PET-MAD, 16 runs (123 atoms): 2,010 to 2,421 s each on 4 vCPUs (AMD EPYC).", "relaxation of the sheet on the film with PET-MAD and D3, 16 runs (159 atoms): 351 to 677 s each on 4 vCPUs (AMD EPYC, Intel Xeon).", "r²SCAN+rVV10 relaxation of the stack in our DFT code, 16 runs (159 atoms): 66 to 162 s each on 16 vCPUs (AMD EPYC, Intel Xeon)."]}